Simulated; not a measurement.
{"formula": "C18H16N2", "space_group": "P2_1/c", "property": "relaxed structure and formation energy", "method": {"name": "r²SCAN+rVV10", "program": "dft", "known_error": "On molecular and organic crystals with hydrogen in our tests, none with a Hubbard U, it put 14 formation energies 0.1 eV per atom below their measured enthalpies, and made volumes 5% too small, on average. Its competing phases and elements may have used any of our builds. Put on one zero, their energies agreed within 0.13 meV per atom in nine of ten, but about one magnetic run in fifty ended in another state."}, "notes": ["The hull is built from a list of measured and predicted phases of these elements, in the same method. Most of those were relaxed by a learned potential and then loosely by DFT, which in a few left the potential's cell as it was.", "The formation energy leaves out zero-point energy, which matters with so much hydrogen.", "The cohesive energy is relative to free atoms, and not to free molecules.", "An organic compound can lie far above the hull and still keep, since its bonds change only over high barriers.", "The groups are judged by their atoms' distances, and leave out bonds to metals.", "A label such as C1 counts that element's sites, in the structure's order.", "The formation energy is relative to graphite, H₂ molecules and N₂ molecules.", "Our list of phases has no other structure of this formula, so none was compared.", "In a crystal of molecules, the gap in r²SCAN+rVV10 was typically 35 to 45% narrower than by G₀W₀ in our tests."], "structure": {"cell": {"a": 6.236, "b": 13.527, "c": 8.235, "beta": 113.61}, "sites": [["C", "4e", 0.0313, 0.1499, 0.4424], ["C", "4e", 0.0855, 0.5848, 0.1966], ["C", "4e", 0.0991, 0.7252, 0.0274], ["C", "4e", 0.1802, 0.0398, 0.8889], ["C", "4e", 0.2376, 0.5314, 0.8282], ["C", "4e", 0.3283, 0.5933, 0.3068], ["C", "4e", 0.3381, 0.7363, 0.1356], ["C", "4e", 0.3872, 0.512, 0.4306], ["C", "4e", 0.4524, 0.672, 0.2744], ["H", "4e", 0.0186, 0.7249, 0.4161], ["H", "4e", 0.1434, 0.106, 0.9459], ["H", "4e", 0.2158, 0.1404, 0.5258], ["H", "4e", 0.2475, 0.6028, 0.7707], ["H", "4e", 0.2915, 0.5407, 0.9706], ["H", "4e", 0.3549, 0.0204, 0.3031], ["H", "4e", 0.3636, 0.1834, 0.1452], ["H", "4e", 0.4349, 0.7038, 0.6089], ["N", "4e", 0.0009, 0.5037, 0.2506]], "relaxed_in": "r²SCAN+rVV10", "before_relaxation": {"source": "a measured one from the Crystallography Open Database", "space_group": "P2_1/c", "cell": {"a": 6.485, "b": 13.409, "c": 8.548, "beta": 115.85}, "sites": [["C", "4e", 0.0104, 0.1588, 0.4383], ["C", "4e", 0.0995, 0.591, 0.1972], ["C", "4e", 0.1205, 0.7325, 0.0385], ["C", "4e", 0.1841, 0.0345, 0.8852], ["C", "4e", 0.2279, 0.5204, 0.8345], ["C", "4e", 0.3372, 0.5957, 0.3086], ["C", "4e", 0.3552, 0.74, 0.148], ["C", "4e", 0.3891, 0.5136, 0.4293], ["C", "4e", 0.4633, 0.6734, 0.2815], ["H", "4e", 0.0509, 0.7208, 0.4468], ["H", "4e", 0.1653, 0.0921, 0.9425], ["H", "4e", 0.17, 0.154, 0.5117], ["H", "4e", 0.2481, 0.5776, 0.7711], ["H", "4e", 0.2697, 0.5398, 0.9552], ["H", "4e", 0.3264, 0.0345, 0.3326], ["H", "4e", 0.3776, 0.18, 0.145], ["H", "4e", 0.4415, 0.7079, 0.6297], ["N", "4e", 0.0099, 0.5114, 0.2474]]}}, "values": {"formation_energy_eV_per_atom": -0.016, "energy_above_hull_meV_per_atom": 154, "cohesive_energy_eV_per_atom": 5.18, "band_gap_eV": 2.67, "gap_is_direct": true, "least_direct_gap_eV": 2.67, "density_g_per_cm3": 1.36, "volume_Å3_per_atom": 8.84, "magnetic_order": "none", "covalent_groups_of_non_metals_per_formula_unit": {"C18H16N2": 1}, "dimensions_of_bonding": 0, "is_polar": false, "nearest_neighbours_Å": {"C–H": 1.08, "C–N": 1.37, "C–C": 1.38}, "neighbours": {"C1, C3, C7 and C9": "1 H at 1.08 to 1.09 Å and 2 C at 1.38 to 1.40 Å (C–C–C 117 to 121°)", "C2": "1 N at 1.37 Å and 2 C at 1.39 and 1.42 Å", "C4": "1 H at 1.08 Å, 1 N at 1.37 Å and 1 C at 1.39 Å (N–C–C 111°)", "C5": "3 H at 1.09 Å and 1 N at 1.44 Å", "C6 and C8": "3 C at 1.39 to 1.45 Å", "H1, H2, H3, H4, H5, H6, H7 and H8": "1 C at 1.08 to 1.09 Å", "N": "3 C (2 at 1.37 and 1 at 1.44 Å)"}, "lowest_mixture_of_other_formulas": [{"formula": "C", "share_of_atoms": 0.431}, {"formula": "CH4", "space_group": "I-43m", "share_of_atoms": 0.347, "formation_energy_eV_per_atom": -0.258, "structure_is_from": "the Materials Project"}, {"formula": "NH3", "space_group": "P2_13", "share_of_atoms": 0.222, "formation_energy_eV_per_atom": -0.365, "structure_is_from": "the Materials Project"}], "energy_above_that_mixture_meV_per_atom": 154}, "measured": ["Measured at 173 K: a = 6.485 Å, b = 13.409 Å, c = 8.548 Å and β = 115.85° (Li et al., Chemical Communications, 2010; COD 7112874). The relaxed volume is 4.8% smaller. In the measured cell, the relaxed fractional coordinates put every atom but H within 0.18 Å of its measured place, and every H within 0.42 Å. A measured place of H is often rough, above all where it was found with X-rays, which hardly see H and put it too near the atom that it is bonded to."], "notes_on_the_results": {"notes": ["DFT reaches this structure both by itself and after a learned potential has taken the relaxation's first steps. No distortion of lower symmetry was looked for, except any that an order of spins or orbitals brings, so the crystal may be unstable against one.", "The strongest bonds, judged by their lengths, form separate C₁₈H₁₆N₂ groups, and the shortest contact between those is H–H at 2.26 Å. Between atoms other than H it is C–N at 3.34 Å.", "No moments survive from a start with parallel spins.", "The band gap is direct, at Γ. The conduction bands are as low at a point near k = (0.29, 0, −0.35), to within 0.01 eV. Here k is in the reciprocal axes of the conventional cell."]}, "run_times": {"relaxation_and_ground_state": ["The learned potential PET-MAD, first guess at the structure, which DFT may not use (72 atoms): 47 s on 4 vCPUs (AMD EPYC).", "r²SCAN+rVV10 single point, 2 runs (72 atoms, spin-polarised): 16 s (12 k-points) and 20 s (20 k-points) on 16 vCPUs (Intel Xeon).", "r²SCAN+rVV10 relaxation, 5 runs (72 atoms): from 13 s (20 k-points, 2 steps) to 44 s (12 k-points, 12 steps) on 16 vCPUs (Intel Xeon), summing to 2.4 min.", "r²SCAN+rVV10 single point with band energies, 2 runs (72 atoms, 20 k-points): 13 s (bands at 28 k-points) and 46 s (bands at 92 k-points) on 16 vCPUs (Intel Xeon).", "Together these used 67 vCPU-minutes."]}}